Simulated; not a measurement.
{"formula": "KAgCO3", "space_group": "Ibca", "property": "orbital make-up of the electronic states", "method": {"name": "r²SCAN, with Löwdin's projections of the states", "program": "our DFT code", "known_error": "In our tests on 61 crystals, our DFT code and VASP agreed within 0.05 eV on a centre and 1 point on a share nine times in ten, but another choice of orbitals often changes a share by 10 to 60% of itself, and typically moves a centre by 0.1 eV, or by 0.3 for an early metal's d and 0.7 for a metal's p."}, "notes": ["Our DFT code projects the states on free atoms' orbitals, made orthogonal by Löwdin's method, and our own script averages over energy, so counts and shares are approximate.", "A shell's centre is the mean energy of the middle 80% of its filled states, over all its element's atoms, and its marks are the means around their 10% and 90% points. Its count includes its share of the bonds, so a formally empty shell has one too.", "What a shell has below the lowest energy that is counted, as in the 2s bands of N, O and F, is left out, so its count can be short.", "Energies are from the valence-band top, and states are counted down to −12 eV, or −17 for K 3p. A shell may have gaps between its marks, so its centre is a mean and needn't be a level. Weight in a distant band can pull a mark far out, and the centre too.", "The shares of the highest filled and the lowest empty state are means over any states that are degenerate with them. Those within 0.3 eV can differ, since a flatter band nearby can outweigh that state.", "The remaining notes are on the crystal's structure and ground state.", "r²SCAN puts Cu's and Ag's filled d levels too high, so such a compound's gap is typically 0.8 to 1.5 eV too narrow, and can close."], "caution": "Some of these results are doubtful; see the notes after them.", "structure": {"cell": {"a": 5.685, "b": 5.882, "c": 20.581}, "sites": [["K", "8e", 0, 0.25, 0.1808], ["Ag", "8d", 0.25, 0.3648, 0], ["C", "8e", 0, 0.25, 0.3727], ["O", "8e", 0, 0.25, 0.3108], ["O", "16f", 0.1432, 0.115, 0.4028]], "relaxed_in": "r²SCAN", "starting_structure": "a calculated one from the Materials Project"}, "values": {"filled_shells": {"K 3p": {"electrons_per_atom": 6.0, "centre_eV": -12.17, "lower_mark_eV": -12.3, "upper_mark_eV": -12.1}, "Ag 4d": {"electrons_per_atom": 9.8, "centre_eV": -3.07, "lower_mark_eV": -4.4, "upper_mark_eV": -1.6}, "C 2p": {"electrons_per_atom": 1.4, "centre_eV": -6.52, "lower_mark_eV": -7.6, "upper_mark_eV": -5.4}, "O 2p": {"electrons_per_atom": 4.8, "centre_eV": -3.75, "lower_mark_eV": -7.9, "upper_mark_eV": -1.2}}, "shares_within_0.3_eV_of_the_valence_band_top_percent": {"O 2p": 55, "Ag 4d": 36, "the rest": 8}, "shares_within_0.3_eV_of_the_conduction_band_bottom_percent": {"O 2p": 24, "Ag 4d": 18, "C 2p": 1, "the rest": 57}, "shares_of_the_highest_filled_state_percent": {"O 2p": 54, "Ag 4d": 39, "the rest": 7}, "shares_of_the_lowest_empty_state_percent": {"O 2p": 21, "Ag 4d": 20, "the rest": 59}}, "ground_state": {"method": "r²SCAN", "program": "our DFT code", "energy_above_hull_meV_per_atom": 0, "magnetic_order": "none"}, "notes_on_the_results": {"notes": ["The highest energy at which K 3p holds most of the states is −12.09 eV, and the next band begins 2.95 eV above that.", "The rest of the states lies in shells that aren't named, such as most elements' outer s, or in no orbital, as between the atoms. At the conduction-band bottom it is so large that the named shells are a poor description. Most metals' empty p shells aren't projected on, so their neighbours' counts and shares take in part of that weight.", "The remaining notes are on the crystal's structure and ground state.", "The crystal's relaxation moved far from the starting structure."]}, "run_times": {"this_property": ["Our DFT code, r²SCAN single point with density of states (24 atoms, 5×5×5 k-mesh, 10×10×10 k-mesh for the density of states): 52 s on 16 vCPUs (Intel Xeon)."]}}